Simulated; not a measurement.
{"formula": "MoTe2", "space_group": "P2_1/m", "property": "Seebeck coefficient against doping and temperature", "of": {"carriers": "holes"}, "method": {"name": "Boltzmann equation at a constant relaxation time, on r²SCAN's bands with spin–orbit coupling and without rVV10", "program": "The DFT code and BoltzTraP2 26.3.1", "known_error": "In our tests on six undoped semimetals at 300 K, it had the wrong sign in four, and missed the measured coefficients by 9 to 177 μV/K. In later tests with the DFT code on ScAs and WSi₂, whose bands overlap by over 1 eV, it had the right signs, and missed their small coefficients by up to 7 μV/K. In our tests on 18 doped crystals with gaps under 1 eV in r²SCAN, it missed 76 measured coefficients by 24 μV/K in the median, and nine in ten by under 100. Our checks add no k-points between the lines that a note describes, so a value can occasionally be off by several times what they show, above all where many bands cross near an edge, as in a supercell."}, "notes": ["Each mass is that of one parabolic band with as many holes and the same conductivity or Seebeck coefficient. Those are of the holes alone, and count the undoped crystal's own among them.", "The values without an axis are for grains of all orientations side by side. In so low a symmetry the axes are the conductivity's principal ones, which are found anew at each doping and temperature.", "While one sign of carrier conducts, the coefficient depends on how the relaxation time changes with energy, and not on its length. The second set of values has scattering in proportion to the density of states, which in doped crystals missed measurements by more, nearly always falling short, and sometimes had the wrong sign. Among undoped semimetals it had the measured sign in CoSi, NbP, NbAs, TaAs and ScAs, but on r²SCAN's bands not in Fe₂VAl.", "Doping only moves the Fermi level in the static crystal's bands, which is crude at 10²¹ per cm³. Phonon drag and polarons are left out, and whether the crystal can be so doped or so heated isn't calculated."], "caution": "Some of these results are doubtful; see the notes after them.", "values": {"net_doping_per_cm3": [1e+18, 1e+19, 1e+20, 1e+21], "seebeck_coefficient_microvolt_per_K": {"300 K": [-16, -14, 4, 66], "600 K": [-11, -10, 4, 80], "900 K": [-3, -2, 7, 73]}, "seebeck_coefficient_with_scattering_by_density_of_states_microvolt_per_K": {"300 K": [-61, -60, -48, 59], "600 K": [-43, -42, -36, 55], "900 K": [-14, -14, -10, 45]}, "seebeck_coefficient_by_axis_microvolt_per_K": {"best conducting": {"300 K": [-43, -42, -29, 75], "600 K": [-54, -53, -41, 92], "900 K": [-51, -50, -41, 89]}, "second": {"300 K": [-8, -6, 19, 66], "600 K": [15, 16, 31, 70], "900 K": [34, 35, 43, 53]}, "third": {"300 K": [43, 44, 51, 45], "600 K": [58, 59, 64, 68], "900 K": [67, 68, 71, 78]}}, "conductivity_over_relaxation_time_1e18_per_ohm_m_s": {"300 K": [13, 12, 12, 24], "600 K": [19, 19, 19, 27], "900 K": [26, 26, 26, 32]}, "conductivity_over_relaxation_time_by_axis_1e18_per_ohm_m_s": {"best conducting": {"300 K": [17, 17, 16, 35], "600 K": [27, 27, 26, 38], "900 K": [38, 37, 37, 43]}, "second": {"300 K": [14, 14, 13, 24], "600 K": [22, 22, 22, 30], "900 K": [30, 30, 31, 38]}, "third": {"300 K": [6.5, 6.6, 7.1, 15], "600 K": [8.1, 8.2, 8.6, 14], "900 K": [9.7, 9.8, 10, 15]}}, "undoped_seebeck_coefficient_microvolt_per_K": {"300 K": -16, "600 K": -12, "900 K": -3}, "undoped_seebeck_coefficient_with_scattering_by_density_of_states_microvolt_per_K": {"300 K": -61, "600 K": -43, "900 K": -14}, "undoped_seebeck_coefficient_by_axis_microvolt_per_K": {"best conducting": {"300 K": -43, "600 K": -55, "900 K": -51}, "second": {"300 K": -9, "600 K": 15, "900 K": 34}, "third": {"300 K": 42, "600 K": 58, "900 K": 67}}, "undoped_conductivity_over_relaxation_time_1e18_per_ohm_m_s": {"300 K": 13, "600 K": 19, "900 K": 26}, "undoped_conductivity_over_relaxation_time_by_axis_1e18_per_ohm_m_s": {"best conducting": {"300 K": 17, "600 K": 27, "900 K": 38}, "second": {"300 K": 14, "600 K": 22, "900 K": 30}, "third": {"300 K": 6.5, "600 K": 8.1, "900 K": 9.7}}, "undoped_carriers_of_each_sign_per_cm3": {"300 K": 1.5e+20, "600 K": 2.8e+20, "900 K": 4.5e+20}, "fermi_level_below_the_valence_band_top_eV": {"300 K": [0.02, 0.02, 0.04, 0.13], "600 K": [0.01, 0.01, 0.02, 0.12], "900 K": [0.01, 0.01, 0.02, 0.12]}, "conductivity_mass_in_electron_masses": {"300 K": [0.94, 0.94, 0.98, 1.2], "600 K": [1.1, 1.1, 1.1, 1.2], "900 K": [1.2, 1.2, 1.2, 1.2]}, "seebeck_mass_in_electron_masses": {"300 K": [2.3, 2.3, 2.3, 2.5], "600 K": [2.3, 2.3, 2.3, 2.2], "900 K": [2.1, 2.1, 2.1, 2.0]}, "highest_power_factor_over_relaxation_time_1e10_W_per_m_K2_s": {"300 K": 11, "600 K": 17, "900 K": 17}, "doping_at_that_power_factor_per_cm3": {"300 K": 1e+21, "600 K": 1e+21, "900 K": 1e+21}, "seebeck_coefficient_at_that_power_factor_microvolt_per_K": {"300 K": 66, "600 K": 80, "900 K": 73}, "overlap_of_these_bands_eV": 0.07}, "structure": {"cell": {"a": 6.321, "b": 3.493, "c": 14.178, "beta": 92.65}, "sites": [["Mo", "2e", 0.1791, 0.25, 0.4929], ["Mo", "2e", 0.6807, 0.25, 0.0074], ["Te", "2e", 0.0838, 0.25, 0.1022], ["Te", "2e", 0.4078, 0.25, 0.8549], ["Te", "2e", 0.5614, 0.25, 0.3976], ["Te", "2e", 0.9356, 0.25, 0.645]], "relaxed_in": "r²SCAN+rVV10", "starting_structure": "a calculated one from the Materials Project"}, "ground_state": {"method": "r²SCAN+rVV10", "program": "dft", "energy_above_hull_meV_per_atom": 15, "magnetic_order": "none"}, "notes_on_the_results": {"notes": ["The undoped crystal's own electrons and holes change the coefficient by 10 μV/K or more up to 10²⁰ per cm³ at 300 K, up to 10²¹ at 600 K and up to 10²¹ at 900 K, and the second set's often at heavier doping and lower temperature too. Those values, of which some even have their sign reversed, hang on the overlap, and on giving electrons and holes the same relaxation time. r²SCAN can close a real gap.", "The bands have an overlap of 0.07 eV, against an overlap of 0.16 eV without spin–orbit coupling. A narrow gap or an overlap can change much with the method, and these results with it.", "The sums count the calculated bands' states within 1.2 eV of the band edges, with BoltzTraP2's limit on the Fermi function's argument (fd._FD_XMAX) set to 60. For the second set, our script finds the mean squared velocity at each energy in bins of 0.005 meV, on up to eight randomly shifted k-meshes.", "BoltzTraP2 interpolated the bands from 1,860 k-points that symmetry leaves distinct, and misses further points near the edges by about 1 meV. The crystal's lattice planes lie up to 14.2 Å apart, so each k-point near a band edge was put on a line of 16 across the zone, at right angles to those planes. As a check, the sums were repeated with lines of half as many, and with a Fourier series that is smoother from one line to the next, and on a coarser mesh of the interpolated bands, each time with other random shifts. That changes the given tables of Seebeck coefficients and conductivities by 2% or less, with a coefficient's size taken as at least 86 μV/K and at most 500.", "If the real crystal has a gap, even HSE06 may leave it too narrow or closed, since the structure was relaxed without one, which can move the bonds that set it.", "The undoped values hang on the overlap, and the coefficient above all on the assumption that electrons and holes have the same relaxation time.", "The highest power factor is sought among the dopings of 10¹⁷ to 10²¹ per cm³ that give the coefficient the carriers' own sign, and leave the Fermi level within 0.5 eV of the overlap. At 300, 600 and 900 K it is still rising at one of those limits. At 300, 600 and 900 K its coefficient is under 100 μV/K in size, so the carriers' own conduction of heat would leave a poor thermoelectric.", "The remaining notes are on the crystal's structure and ground state.", "The crystal lies 15 meV per atom above another structure of this formula, a measured one (COD 9009147) in space group P6_3/mmc."]}, "run_times": {"this_property": ["r²SCAN single point (12 atoms, 30 k-points): 11 s on 4 vCPUs (Intel Xeon Platinum 8488C).", "r²SCAN single point (12 atoms, 288 k-points): 11 s on 16 vCPUs (AMD EPYC).", "r²SCAN single point with band energies, 3 runs (12 atoms, 160 k-points): from 7 s (bands at 24 k-points) to 14 s (bands at 212 k-points) on 16 vCPUs (AMD EPYC), summing to 33 s.", "r²SCAN+SOC single point with band energies, 12 runs (12 atoms, 180 k-points): from 51 s (bands at 44 k-points) to 8.1 min (bands at 186 k-points) on 16 vCPUs, summing to 30 min.", "BoltzTraP2, band interpolation and Boltzmann transport, 4 runs (12 atoms, 12 bands): from 48 s (1,132 irreducible k-points) to 1.7 min (1,860 irreducible k-points) on 4 vCPUs (AMD EPYC), summing to 5.2 min.", "Together these used 8.5 vCPU-hours."]}}